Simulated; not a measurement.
{"formula": "CaYb(CN2)I2", "space_group": "Cm", "property": "refractive index and optical absorption", "method": {"name": "r²SCAN with spin–orbit coupling, by independent particles, with the shift that would give HSE06's gap without the coupling, and without excitons, local fields or phonons", "program": "dft", "known_error": "We have no test on compounds of ytterbium, and in our tests on 54 other crystals with direct gaps over 1.2 eV, it missed the refractive index measured below the gap by 3% on average."}, "notes": ["Each transition is smeared by 0.1 eV, which limits how well an onset is placed.", "HSE06 puts ytterbium's filled 4f levels too high, so a gap that starts from them is too narrow, and far too narrow with the coupling.", "The remaining notes are on the crystal's structure and ground state.", "r²SCAN binds trivalent Yb too weakly, by about 0.6 eV for each Yb atom beyond its usual error, and divalent YbCl₂ by 0.4, in our tests against measurement.", "r²SCAN puts ytterbium's filled 4f states too high, so the real gap may be much wider than r²SCAN's.", "With spin–orbit coupling a gap in r²SCAN+rVV10 is usually too narrow, so it needn't be nearer the real one than the gap without."], "caution": "Some of these results are doubtful; see the notes after them.", "structure": {"cell": {"a": 9.236, "b": 4.073, "c": 9.376, "beta": 95.95}, "sites": [["Ca", "2a", 0, 0, 0], ["Yb", "2a", 0.3795, 0, 0.675], ["C", "2a", 0.6893, 0, 0.8358], ["N", "2a", 0.5664, 0, 0.8751], ["N", "2a", 0.8125, 0, 0.7968], ["I", "2a", 0.063, 0, 0.5126], ["I", "2a", 0.3168, 0, 0.1638]], "relaxed_in": "r²SCAN+rVV10", "starting_structure": "a calculated one from the Open Quantum Materials Database"}, "values": {"refractive_index_at_long_wavelengths": 1.96, "electronic_permittivity": 3.83, "refractive_index_at_589_nm": 2.06, "refractive_index_at_589_nm_by_polarisation": {"at 18° from c": 1.95, "along b": 2.01, "at 12° from a": 2.22}, "birefringence_at_long_wavelengths": 0.235, "birefringence_at_589_nm": 0.277, "abbe_number": null, "onset_of_direct_absorption_at_1_per_μm_eV": 2.64, "onset_above_band_gap_eV": 0.04, "onset_of_direct_absorption_at_10_per_μm_eV": 2.86, "direct_absorption_at_589_nm_per_μm": 0, "efficiency_of_an_ideal_solar_cell_0.5_μm_thick_by_direct_absorption_percent": 9.6}, "ground_state": {"method": "r²SCAN+rVV10", "program": "dft", "energy_above_hull_meV_per_atom": 23, "magnetic_order": "none"}, "notes_on_the_results": {"notes": ["The shift to HSE06's gap, of 1.98 eV, is probably set by d or f levels. It would then be false for the other transitions, and this spectrum far from the real one.", "Every transition is moved up by 1.98 eV, which without the coupling would make the least direct gap 3.08 eV, as in HSE06. The coupling narrows r²SCAN's least direct gap by 0.46 eV, to 0.64 eV, which the shift makes 2.62 eV. It narrows r²SCAN's band gap by 0.46 eV, and the same change turns the 3.07 eV in HSE06 into 2.61 eV.", "Some polarisation reaches 1 per μm at 2.62 eV, and at 2.73 eV all of them do, a spread of 0.11 eV. The first polarisation lies perpendicular to the bc plane and the last along c, 88° apart.", "Up to 10 eV, the mean ε₂, smoothed by 0.1 eV, has peaks of 2.2 at 3.0 eV, 0.95 at 4.3 eV and 6.1 at 7.8 eV.", "The mean index rises by 0.1746 from 656 to 486 nm, for an Abbe number of 6.1, which doesn't count, since the crystal absorbs at or near those wavelengths.", "Sunlight (AM1.5G) offers 5.0 mA/cm² above the band gap of 2.61 eV, of which a film 500 nm thick on a mirror, with no reflection at its front, absorbs 4.5. With only the radiative loss of a perfect absorber with that gap, a film's efficiency would be 9.6%. That is as uncertain as the absorption near the edge.", "Without the coupling, by the same functional and shift, absorption would reach 1 per μm at 3.11 eV, which is 0.04 eV above its band gap of 3.07 eV; the spread between polarisations would be 0.12 eV; the index at 589 nm would be 2.00; the Abbe number would be 14.3; a film's efficiency would be 3.4%.", "Local fields would lower the index and the absorption most for light polarised perpendicular to its layers. In our tests on four layered semiconductors, that index less the one within the layers was 0.2 to 0.6 too high, so a large birefringence may be half the real one, and a small one many times too small or of the wrong sign. The shift exceeds the unshifted direct gap with the coupling, so the strength of the absorption near the edge is uncertain. r²SCAN misplaces the f levels of Yb, so the transitions from or to them are unreliable.", "HSE06's own gap with the coupling is 2.45 eV, where this spectrum takes 2.61."]}, "run_times": {"this_property": ["r²SCAN single point, 2 runs (7 atoms): 18 s (48 k-points) and 39 s (243 k-points) on 4 vCPUs (Intel Xeon).", "r²SCAN single point with band energies, 2 runs (7 atoms, 48 k-points): 20 s (bands at 13 k-points) and 33 s (bands at 107 k-points) on 4 vCPUs (Intel Xeon).", "HSE06 single point with band energies (7 atoms, 98 k-points, bands at 7 k-points): 3.4 min on 16 vCPUs (Intel Xeon).", "r²SCAN+SOC single point with band energies (7 atoms, 48 k-points, with a search for the band edges over many further k-points): 17 s on 16 vCPUs (Intel Xeon).", "r²SCAN+SOC single point with independent-particle optics (7 atoms, 405 k-points, 3,240-point k-mesh for the optics, 86 empty bands): 33 min on 32 vCPUs (Intel Xeon).", "r²SCAN single point with independent-particle optics (7 atoms, 405 k-points, 3,240-point k-mesh for the optics, 84 bands): 2.3 min on 16 vCPUs (Intel Xeon).", "r²SCAN single point with independent-particle optics (7 atoms, 96 k-points, 48-point k-mesh for the optics, 84 bands, k·p interpolation between the k-points): 90 s on 4 vCPUs (Intel Xeon).", "Together these used 20 vCPU-hours."]}}